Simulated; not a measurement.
{"formula": "LaZnSbO", "space_group": "P4/nmm", "property": "point defect", "of": {"defect": "Al on Zn's site"}, "method": {"name": "r²SCAN supercell at one k-point, searched from several starting structures in PBEsol, corrected for its size, and set against HSE06's band edges", "program": "VASP 6.6.1, with our DFT code for the band edges and the permittivity, and pydefect 0.10.1 for the correction"}, "notes": ["O₂ is taken as no richer than at 1000 K and 1 bar, and all else is at 0 K.", "Only the nearest neighbours are listed, so longer bonds may be left out.", "The remaining notes are on the crystal's structure and ground state.", "With spin–orbit coupling a gap in r²SCAN is usually too narrow, so it needn't be nearer the real one than the gap without."], "caution": "Some of these results are doubtful; see the notes after them.", "structure": {"origin_choice": 2, "cell": {"a": 4.228, "c": 9.602}, "sites": [["La", "2c", 0.25, 0.25, 0.3796], ["Zn", "2a", 0.75, 0.25, 0], ["Sb", "2c", 0.25, 0.25, 0.8226], ["O", "2b", 0.75, 0.25, 0.5]], "relaxed_in": "r²SCAN", "starting_structure": "a calculated one from the Materials Project"}, "values": {"host_band_gap_eV": 0.58, "stable_charges": [1, 0], "transition_levels": [{"charges": "+1/0", "above_valence_band_eV": 0.58, "below_conduction_band_eV": 0.0, "kind": "shallow donor"}], "formation_energy_with_fermi_level_at_valence_band_top_eV": {"+1": 1.16, "0": 1.74}, "formation_energy_with_fermi_level_in_mid_gap_eV": 1.45, "growth_for_these_energies": {"favours_the_defect": "most", "chemical_potentials_from_elements_at_0_K_eV": {"Al": -1.27, "Zn": -0.05}, "in_equilibrium_with": ["solid Al₂O₃ from the Materials Project", "solid LaSb from the Materials Project", "solid LaZn₁₃ from the Materials Project", "solid La₂ZnSb₄ from the Materials Project"]}}, "ground_state": {"method": "r²SCAN", "program": "our DFT code", "energy_above_hull_meV_per_atom": 0, "magnetic_order": "none"}, "notes_on_the_results": {"notes": ["Charges from +1 to −1 were calculated, in a supercell of 48 atoms whose images lie 9.5 Å apart. There, at one mean-value k-point, away from Γ, VASP relaxed eleven defect structures with PBEsol, and then, with r²SCAN, the best at each charge that the defect held. A relaxation stops, often at its first step in the second functional, once it is predicted to gain under 4 meV more in the first or 8 meV in the second, and that gain is counted. One that runs out of steps may have up to 50 meV left. The size correction (after Kumagai and Oba) uses a static permittivity of 24 to 26 by axis, from our DFT code's perturbation theory with r²SCAN. That functional gives this crystal a direct gap of only 0.20 eV, so the permittivity is a rough one, from a coarse k-mesh that avoids the points of high symmetry.", "Aligned by the mean electrostatic potential, HSE06's valence-band top lies 0.17 eV below r²SCAN's, and its conduction-band bottom 0.23 eV above r²SCAN's, whose gap is 0.19 eV with the supercell's settings. Spin–orbit coupling is left out, and may narrow that gap by up to a few tenths of an eV. Unless it is said below, a deep level stays put while those edges move, so its depth changes by that edge's shift.", "The level (+1/0) is shallow: no deeper state of its electron was found by a search that began in PBEsol, and a hydrogen-like model with a calculated band mass of 0.19 free-electron masses binds it by under 0.01 eV.", "At a charge of +1, it has 4 Sb at 2.67 Å and 4 Zn at 3.06 Å, where Zn had 4 Sb at 2.71 Å and 4 Zn at 2.99 Å.", "At a charge of −1 the extra electrons spread widely from each of the search's usual starting structures that settled in PBEsol, whose conduction band lies too low. So four distorted starting structures were relaxed again at a k-point where that band lies 0.37 eV higher. The lowest structure that kept those electrons localised was relaxed in r²SCAN at the usual k-point, and kept them there too.", "With the Fermi level at the valence-band top, the formation energy is 3.46 eV at a charge of −1. By these runs that charge is never stable, and in a larger cell the defect may not keep it.", "The remaining notes are on the crystal's structure and ground state.", "In r²SCAN, a gap as narrow as this crystal's is often half the real one, or less."], "on_the_method": {"known_error": "Twenty donors' levels were 0.15 eV from measured ones on average, but the seven deeper than 0.1 eV were 0.4 off and the worst 1.4; formation energies were 0.5 eV off for Schottky and Frenkel pairs, nearly all in halides, and a like calculation of neutral oxygen vacancies was 0.8 eV off."}}, "run_times": {"this_property": ["Our DFT code, r²SCAN single point (8 atoms, 64 k-points): 8 s on 4 vCPUs (Intel Xeon).", "Our DFT code, HSE06 single point (8 atoms, 147 k-points): 2.0 min on 16 vCPUs (Intel Xeon).", "Our DFT code, HSE06 single point with band energies, 5 runs (8 atoms, 147 k-points): from 2.5 min (bands at 5 k-points) to 4.9 min (bands at 9 k-points) on 16 vCPUs (Intel Xeon), summing to 19 min.", "Our DFT code, r²SCAN single point with band energies (8 atoms, 147 k-points, bands at 4 k-points): 11 s on 4 vCPUs (Intel Xeon).", "Our DFT code, r²SCAN DFPT permittivity and Born charges with their ground state (8 atoms, 75 k-points): 5.6 min on 4 vCPUs (Intel Xeon).", "Our DFT code, r²SCAN DFPT Γ-point phonons with their ground state (8 atoms, 75 k-points): 6.2 min on 16 vCPUs (Intel Xeon).", "pydefect, finite-size charge corrections, 11 runs: 2 to 3 s each on 4 vCPUs, summing to 23 s.", "Its runs, timed or not, include those on the perfect crystal, and any on an element, but not those behind its hull of competing phases."]}}